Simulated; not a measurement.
{"formula": "Mg8Ir2Pd", "space_group": "Immm", "property": "orbital make-up of the electronic states", "method": {"name": "r²SCAN, with Löwdin's projections of the states", "program": "our DFT code", "known_error": "In our tests on 61 crystals, our DFT code and VASP agreed within 0.05 eV on a centre and 1 point on a share nine times in ten, but another choice of orbitals often changes a share by 10 to 60% of itself, and typically moves a centre by 0.1 eV, or by 0.3 for an early metal's d and 0.7 for a metal's p."}, "notes": ["Our DFT code projects the states on free atoms' orbitals, made orthogonal by Löwdin's method, and our own script averages over energy, so counts and shares are approximate.", "A shell's centre is the mean energy of the middle 80% of its filled states, over all its element's atoms, and its marks are the means around their 10% and 90% points. Its count includes its share of the bonds, so a formally empty shell has one too.", "Energies are from the Fermi level, and states are counted down to −12 eV. A shell may have gaps between its marks, so its centre is a mean and needn't be a level. Weight in a distant band can pull a mark far out, and the centre too.", "Densities of states are of both spins, and are converged to about 5%, except beside narrow peaks and in dips. Those at the Fermi level are averaged over about 0.1 eV, so beside a steep edge they take in its tail.", "These states are calculated without spin–orbit coupling, which would split Ir 5d."], "caution": "Some of these results are doubtful; see the notes after them.", "values": {"filled_shells": {"Ir 5d": {"electrons_per_atom": 8.9, "centre_eV": -2.25, "lower_mark_eV": -3.4, "upper_mark_eV": -1.3}, "Pd 4d": {"electrons_per_atom": 9.7, "centre_eV": -3.21, "lower_mark_eV": -3.9, "upper_mark_eV": -2.4}}, "states_at_the_fermi_level_per_eV_per_atom": 0.4, "mean_states_per_eV_per_atom_in_ranges_from_the_fermi_level": {"−1.5 to 0 eV": 0.36, "−0.3 to 0 eV": 0.37, "0 to 0.3 eV": 0.41, "0 to 1.5 eV": 0.36}, "shares_at_the_fermi_level_percent": {"Ir 5d": 21, "Pd 4d": 3, "the rest": 76}, "states_at_the_fermi_level_per_eV_per_atom_of_its_element": {"Ir 5d": 0.46, "Pd 4d": 0.12}}, "structure": {"cell": {"a": 4.377, "b": 7.052, "c": 12.696}, "sites": [["Mg", "4g", 0, 0.3072, 0], ["Mg", "4i", 0, 0, 0.1526], ["Mg", "8l", 0, 0.2192, 0.3419], ["Ir", "4j", 0.5, 0, 0.311], ["Pd", "2b", 0, 0.5, 0.5]], "relaxed_in": "r²SCAN", "starting_structure": "a calculated one from the Alexandria database"}, "ground_state": {"method": "r²SCAN", "program": "our DFT code", "energy_above_hull_meV_per_atom": 43, "magnetic_order": "none"}, "notes_on_the_results": {"notes": ["Within 1.5 eV of the Fermi level the density of states, per eV and atom and averaged over about 0.1 eV, is highest (0.65) at the lower end of that range. Within 1.5 eV of the Fermi level it is lowest (0.25) at −0.90 eV.", "The rest of the states lies in shells that aren't named, such as most elements' outer s, or in no orbital, as between the atoms. At the Fermi level it is so large that the named shells are a poor description. Most metals' empty p shells aren't projected on, so their neighbours' counts and shares take in part of that weight.", "The remaining notes are on the crystal's structure and ground state.", "The crystal's relaxation moved far from the starting structure.", "The crystal's relaxation began in space group C2/m with 11 atoms in the primitive cell, and ended within 0.03 Å of the higher symmetry of space group Immm."]}, "run_times": {"this_property": ["Our DFT code, r²SCAN single point with density of states (11 atoms, 9×9×9 k-mesh, 16×16×16 k-mesh for the density of states): 45 s on 16 vCPUs (AMD EPYC)."]}}